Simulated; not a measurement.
{"formula": "Er3CoGaS7", "space_group": "P6_3", "property": "band gap", "method": {"name": "HSE06, without phonons or spin–orbit coupling", "program": "our DFT code", "known_error": "In our tests on 44 magnetic insulators of 3d metals, HSE06 missed the measured gap, mostly an edge of absorption, by 0.7 eV on average, and was usually too wide."}, "notes": ["Whether the gap is direct is judged in the zone of the magnetic cell, which is 4 times as large as the crystal's primitive cell and folds its bands.", "Real 4f levels can lie within the gap, and absorb light below it.", "HSE06 can open a false gap in a magnetic chalcogenide, pnictide or intermetallic compound of V, Cr, Fe, Co or Ni that is really a metal, or make a real gap far too wide: in one of our tests three times the measured one.", "The remaining notes are on the crystal's structure and ground state.", "Er is calculated as trivalent, with its 4f electrons held in the core, so their moment and levels are left out. Its PAW file is pslibrary's, regenerated with an added f projector that was set by agreement with VASP.", "r²SCAN can choose the wrong magnetic order, or give one to a crystal that really has none."], "caution": "The crystal's structure or ground state is in some doubt; see the notes after the results.", "structure": {"cell": {"a": 9.509, "c": 6.121}, "sites": [["Er", "6c", 0.1554, 0.3774, 0], ["Co", "2a", 0, 0, 0.33], ["Ga", "2b", "1/3", "2/3", 0.4274], ["S", "2b", "1/3", "2/3", 0.7937], ["S", "6c", 0.0876, 0.5679, 0.2667], ["S", "6c", 0.1043, 0.2372, 0.5948]], "relaxed_in": "r²SCAN", "starting_structure": "a calculated one from the Materials Project"}, "values": {"band_gap_eV": 1.81, "gap_type": "indirect, but nearly direct", "least_direct_gap_eV": 1.82}, "ground_state": {"method": "r²SCAN", "program": "our DFT code", "energy_above_hull_meV_per_atom": 37, "band_gap_eV": 0.7, "magnetic_order_without_4f_moments": "antiferromagnetic", "kind_of_order_is_decided_in_this_method": false}, "notes_on_the_results": {"notes": ["The remaining notes are on the crystal's structure and ground state.", "The magnetic order is undecided, since the states that were compared may fill their orbitals differently.", "In its magnetic order, a distortion shifts atoms by up to 0.03 Å, which is averaged out in the structure that is given."]}, "run_times": {"this_property": ["Our DFT code, HSE06 single point with band energies, unfinished (96 atoms, 6 k-points, bands at 1 k-point, spin-polarised): 10 h on 32 vCPUs (AMD EPYC).", "Our DFT code, PBEsol+U single point, 2 runs (96 atoms, 4 k-points, spin-polarised): 2.8 to 3.7 min each on 16 vCPUs (AMD EPYC).", "Our DFT code, PBEsol+U search for the lowest filling of the orbitals (96 atoms, 4 k-points, spin-polarised, light settings): 45 min on 16 vCPUs (AMD EPYC).", "Our DFT code, HSE06 single point with band energies (96 atoms, 6 k-points, bands at 1 k-point, spin-polarised): 2.2 h on 32 vCPUs (Intel Xeon).", "Together these used 404 vCPU-hours."]}}